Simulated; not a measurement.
{"formula": "MgCd4Te5", "space_group": "R3m", "property": "point defect", "of": {"defect": "Cd on Mg's site"}, "method": {"name": "HSE06 supercell at one k-point, with the atoms held where r²SCAN+rVV10 left them after a search in PBEsol, and corrected for its size", "program": "VASP 6.6.1, with our DFT code for the band gap and the permittivities, and pydefect 0.10.1 for the correction", "known_error": "This sort of defect wasn't checked systematically, but donors' levels deeper than 0.1 eV were 0.3 eV from measured ones on average, and anion vacancies' 0.5 eV."}, "notes": ["Charges from +2 to −2 were calculated, in a supercell of 70 atoms whose images lie 12.2 Å apart. There, at one mean-value k-point, away from Γ, VASP relaxed 16 defect structures with PBEsol, and then, with r²SCAN+rVV10, the best at each charge that the defect held. A relaxation stops, often at its first step in the second functional, once it is predicted to gain under 4 meV more in the first or 8 meV in the second, and that gain is counted. One that runs out of steps may have up to 50 meV left. The size correction (after Kumagai and Oba) uses a static permittivity of 9.6 to 9.8 by axis.", "An electron that might trap itself beside it wasn't sought. Only the nearest neighbours are listed, so longer bonds may be left out.", "The remaining notes are on the crystal's structure and ground state.", "The gap in r²SCAN+rVV10 is typically 20 to 30% too narrow, by our tests.", "With spin–orbit coupling a gap in r²SCAN+rVV10 is usually too narrow, so it needn't be nearer the real one than the gap without."], "structure": {"cell": {"a": 4.601, "c": 56.287}, "sites": [["Mg", "3a", 0, 0, 0], ["Cd", "3a", 0, 0, 0.1998], ["Cd", "3a", 0, 0, 0.3991], ["Cd", "3a", 0, 0, 0.6001], ["Cd", "3a", 0, 0, 0.7995], ["Te", "3a", 0, 0, 0.1496], ["Te", "3a", 0, 0, 0.3488], ["Te", "3a", 0, 0, 0.5499], ["Te", "3a", 0, 0, 0.7493], ["Te", "3a", 0, 0, 0.9504]], "relaxed_in": "r²SCAN+rVV10", "starting_structure": "a calculated one from the Alexandria database"}, "values": {"host_band_gap_eV": 1.78, "stable_charges": [0], "transition_levels": []}, "ground_state": {"method": "r²SCAN+rVV10", "program": "our DFT code", "energy_above_hull_meV_per_atom": 1, "magnetic_order": "none"}, "notes_on_the_results": {"notes": ["VASP then ran HSE06 on one of the defect's structures and on the perfect cell, with the atoms held. Those are the states that were stable in r²SCAN or might become so, and the hybrid hasn't tested any other charge. The valence-band top is the perfect cell's highest level, moved by r²SCAN's step from its k-point to the true top, and the gap of 1.8 eV is HSE06's by our DFT code. These values leave out spin–orbit coupling, which narrows the ground state's gap by 0.26 eV.", "The defect is neutral at every Fermi level, with no level found in the gap. No positive state was found to be stable in the gap. No negative state was found to be stable in the gap.", "Counting from the valence-band top, the study from r²SCAN+rVV10's energies, in the same gap, has no level in the gap.", "At a charge of 0, it has 4 Te at 2.81 Å, where Mg had 4 Te at 2.79 Å."]}, "run_times": {"this_property": ["Our DFT code, r²SCAN single point, 2 runs (10 atoms): 10 s (25 k-points) and 19 s (128 k-points) on 4 vCPUs (AMD EPYC).", "Our DFT code, r²SCAN single point with band energies, 3 runs (10 atoms): from 15 s (25 k-points, bands at 7 k-points) to 30 s (64 k-points, bands at 4 k-points) on 4 vCPUs, summing to 71 s.", "Our DFT code, HSE06 single point (10 atoms, 49 k-points): 62 s on 16 vCPUs (AMD EPYC).", "Our DFT code, r²SCAN DFPT Γ-point phonons, permittivity and Born charges with their ground state (10 atoms, 100 k-points, further k-points of its own for the field's response): 2.1 min on 16 vCPUs (AMD EPYC).", "pydefect, finite-size charge corrections, 14 runs: 2 to 3 s each on 4 vCPUs (AMD EPYC), summing to 40 s.", "Its runs, timed or not, include those on the perfect crystal, and the semilocal search for the defect's structures."]}}